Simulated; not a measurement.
{"formula": "AgAuZn2", "space_group": "Cm", "property": "relaxed structure and formation energy", "method": {"name": "r²SCAN", "program": "dft", "known_error": "On alloys and other crystals with few anions or none in our tests, it missed measured formation enthalpies by 0.05 eV per atom and volumes by 1.5% on average. Its competing phases and elements may have used any of our builds. Put on one zero, their energies agreed within 0.13 meV per atom in nine of ten, but about one magnetic run in fifty ended in another state."}, "notes": ["DFT took every step of the relaxation. No distortion of lower symmetry was looked for, except any that an order of spins or orbitals brings, so the crystal may be unstable against one.", "The values with spin–orbit coupling rest on a further run, with no atom moved. All the others leave it out.", "The hull is built from a list of measured and predicted phases of these elements, in the same method. Most of those were relaxed by a learned potential and then loosely by DFT, which in a few left the potential's cell as it was.", "In our tests the cohesive energies of 22 transition metals missed by 0.4 eV per atom on average, and a compound carries its elements' errors in proportion.", "The states at the Fermi level are averaged over about 0.1 eV.", "A label such as Zn1 counts that element's sites, in the structure's order.", "The formation energy is relative to fcc Ag, fcc Au and hcp Zn."], "caution": "Some of these results are doubtful; see the notes after them.", "structure": {"cell": {"a": 9.499, "b": 3.059, "c": 4.526, "beta": 108.52}, "sites": [["Ag", "2a", 0, 0, 0], ["Au", "2a", 0.2285, 0, 0.6557], ["Zn", "2a", 0.4832, 0, 0.49], ["Zn", "2a", 0.7503, 0, 0.1719]], "relaxed_in": "r²SCAN", "before_relaxation": {"source": "a calculated one from the Alexandria database", "space_group": "Cm", "cell": {"a": 9.724, "b": 3.072, "c": 4.597, "beta": 109.28}, "sites": [["Ag", "2a", 0, 0, 0], ["Au", "2a", 0.2314, 0, 0.6528], ["Zn", "2a", 0.4856, 0, 0.491], ["Zn", "2a", 0.7511, 0, 0.1679]]}}, "values": {"formation_energy_eV_per_atom": -0.132, "energy_above_hull_meV_per_atom": 26, "cohesive_energy_eV_per_atom": 2.44, "band_gap_eV": 0.0, "states_at_fermi_level_per_eV_per_atom": 0.23, "unenhanced_sommerfeld_coefficient_mJ_per_K2_per_mol_of_atoms": 0.54, "density_g_per_cm3": 11.6, "volume_Å3_per_atom": 15.59, "magnetic_order": "none", "formation_energy_with_spin_orbit_eV_per_atom": -0.138, "band_gap_with_spin_orbit_eV": 0.0, "states_at_fermi_level_with_spin_orbit_per_eV_per_atom": 0.23, "dimensions_of_bonding": 3, "is_polar": true, "nearest_neighbours_Å": {"Au–Zn": 2.69, "Zn–Zn": 2.7, "Ag–Zn": 2.72}, "neighbours": {"Ag": "7 Zn (3 at 2.72, 2 at 2.73 and 2 at 2.74 Å), 4 Au (2 at 2.98, 1 at 3.05 and 1 at 3.07 Å) and 2 Ag at 3.06 Å", "Au": "7 Zn at 2.69 to 2.75 Å, 4 Ag (2 at 2.98, 1 at 3.05 and 1 at 3.07 Å) and 2 Au at 3.06 Å", "Zn1": "3 Au (2 at 2.69 and 1 at 2.75 Å), 4 Zn (2 at 2.70 and 2 at 3.06 Å) and 4 Ag (2 at 2.73 and 2 at 2.74 Å)", "Zn2": "4 Zn (2 at 2.70 and 2 at 3.06 Å), 3 Ag at 2.72 Å and 4 Au (2 at 2.73 and 2 at 2.74 Å)"}, "lowest_mixture_of_other_formulas": [{"formula": "AgAuZn", "space_group": "P6_3/mmc", "share_of_atoms": 0.45, "formation_energy_eV_per_atom": -0.169, "structure_is_by_analogy": true}, {"formula": "AuZn3", "space_group": "Pm-3n", "share_of_atoms": 0.4, "formation_energy_eV_per_atom": -0.18, "structure_is_from": "the Materials Project"}, {"formula": "Ag2Zn", "space_group": "P-62m", "share_of_atoms": 0.15, "formation_energy_eV_per_atom": -0.038, "structure_is_from": "Alexandria"}], "energy_above_that_mixture_meV_per_atom": 21, "lower_form_from_a_second_start": {"space_group": "I-4m2", "cell": {"a": 3.83, "c": 8.509}, "sites": [["Ag", "2a", 0, 0, 0], ["Au", "2c", 0, 0.5, 0.25], ["Zn", "2b", 0, 0, 0.5], ["Zn", "2d", 0, 0.5, 0.75]]}}, "measured": ["Measured on Zn2AgAu (Fm-3m): volume 15.60 Å³/atom (diffraction)."], "notes_on_the_results": {"notes": ["Started from a learned potential's guess instead, DFT relaxes the crystal into another form, with space group I-4m2 and 15.60 Å³ per atom, which is 14 meV per atom lower.", "Neighbours in that form: Ag has 8 Zn (4 at 2.71 and 4 at 2.86 Å) and 4 Au at 2.86 Å [cuboctahedron]. Au has 8 Zn (4 at 2.71 and 4 at 2.86 Å) and 4 Ag at 2.86 Å [cuboctahedron]. Zn1 has 4 Ag at 2.71 Å, 4 Au at 2.86 Å and 4 Zn at 2.86 Å [cuboctahedron]. Zn2 has 4 Au at 2.71 Å, 4 Ag at 2.86 Å and 4 Zn at 2.86 Å [cuboctahedron]. The shortest Ag–Ag distance is 3.83 Å and Au–Au 3.83 Å.", "The other values and the later notes are of the crystal, and not of that form.", "The crystal lies 26 meV per atom above another structure of this formula, a measured one (COD 2310025) in space group Fm-3m. That structure has a formation energy of −0.158 eV per atom and 15.6 Å³ per atom, and is listed with 4 atoms in its primitive cell. On its own mesh of k-points, that structure's gap is zero in r²SCAN.", "No lower state came from starting with parallel spins."]}, "run_times": {"relaxation_and_ground_state": ["The learned potential PET-MAD, first guess at the structure, which DFT may not use (4 atoms): 21 s on 4 vCPUs (AMD EPYC).", "r²SCAN single point, 8 runs (4 atoms): from 10 s (147 k-points, spin-polarised) to 38 s (576 k-points, spin-polarised, light settings) on 4 vCPUs (Intel Xeon), summing to 2.4 min.", "r²SCAN relaxation, 4 runs (4 atoms): from 7 s (640 k-points, 5 steps) to 48 s (3,456 k-points, 7 steps) on 16 vCPUs (Intel Xeon), summing to 1.9 min.", "r²SCAN relaxation, 2 runs (4 atoms): 18 s (225 k-points, 6 steps) and 58 s (600 k-points, 10 steps) on 4 vCPUs (Intel Xeon).", "r²SCAN single point with band energies (4 atoms, 800 k-points, bands at 914 k-points): 12 s on 16 vCPUs (Intel Xeon).", "r²SCAN single point with density of states (4 atoms, 2,340 k-points): 19 s on 16 vCPUs (Intel Xeon).", "r²SCAN+SOC single point with density of states (4 atoms, 2,340 k-points): 49 s on 16 vCPUs (Intel Xeon).", "Together these used 68 vCPU-minutes."]}}